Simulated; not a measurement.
{"formula": "La4NiIr", "space_group": "C2/m", "property": "Mössbauer parameters", "of": {"nucleus": "193Ir"}, "method": {"name": "r²SCAN", "program": "dft", "known_error": "These runs use the DFT code's usual PAW data, as the ground state did."}, "notes": ["The hyperfine field rests on the calculated magnetic order, leaves out its orbital and dipolar parts, which can be as large, and isn't given as a value. It has hardly been tested at this nucleus, and may be several times off.", "Spin–orbit coupling is left out, which can move the gradients at and beside Ir. In our tests it moved some heavy elements' by next to nothing, and Bi's in Bi₂Se₃ by over half.", "The gradients are those of the magnetic state, whose order, uneven filling of the orbitals or slight distortion can give a site a gradient or an asymmetry that the structure's symmetry forbids."], "caution": "The crystal's structure or ground state is in some doubt; see the notes after the results.", "structure": {"cell": {"a": 12.617, "b": 4.271, "c": 7.318, "beta": 101.28}, "sites": [["La", "4i", 0.1206, 0, 0.3742], ["La", "4i", 0.3824, 0, 0.125], ["Ni", "2a", 0, 0, 0], ["Ir", "2d", 0, 0.5, 0.5]], "relaxed_in": "r²SCAN", "starting_structure": "a calculated one from the Alexandria database"}, "values": {"sites": {"Ir": {"isomer_shift_mm_per_s": 3.75, "quadrupole_splitting_mm_per_s": -1.39, "Vzz_1e21_V_per_m2": -8.86, "asymmetry": 0.34, "Vzz_axis": "at 77° to its shortest bond (to La)", "contact_hyperfine_field_T": null}}}, "ground_state": {"method": "r²SCAN", "program": "dft", "energy_above_hull_meV_per_atom": 35, "magnetic_order": "ferromagnetic", "kind_of_order_is_decided_in_this_method": false}, "notes_on_the_results": {"notes": ["The parameters are for atoms at rest. Velocities are for the γ ray of 73 keV. The splitting has the sign of eQVzz, for the ground level's tabulated quadrupole moment Q of +751 mb (Stone, IAEA, INDC(NDS)-0833, 2021).", "At Ir the calculation gives a contact hyperfine field of +20.7 T, counted as positive along the crystal's net spin moment.", "By Löwdin's projections in the DFT code, Ir's d orbitals hold 8.08 electrons, and dxy + dx²−y² − (dxz + dyz)/2 − dz² is −0.02, with z along the axis of Vzz. These counts move charge from anions to cations, so they compare only between sites with like neighbours, and to about 0.03 electron. A positive imbalance makes Vzz more positive, but uneven p orbitals, which aren't counted, often outweigh it.", "The isomer shift is against Ir metal, from the density at the nucleus by a straight line that is fitted to the measured shifts of 7 sites. So few sites make the known error itself unsure, and five of them are complex ions, which we calculated in salts of our own choice.", "The remaining notes are on the crystal's structure and ground state.", "The magnetic order is undecided, since the lowest states are too close to rank with confidence. DFT often gives a metal weak moments that the real one lacks, so this one's may not be real."]}, "run_times": {"this_property": ["r²SCAN single point with electric field gradients (6 atoms, 2,304 k-points, spin-polarised): 4.9 min on 16 vCPUs (Intel Xeon).", "r²SCAN single point with electric field gradients on a coarser k-mesh as a check (6 atoms, 1,024 k-points, spin-polarised): 94 s on 16 vCPUs (Intel Xeon).", "r²SCAN single point, 2 runs (6 atoms, 560 k-points, spin-polarised): 62 to 91 s each on 16 vCPUs.", "Together these used 2.4 vCPU-hours."]}}